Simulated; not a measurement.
{"material": "amorphous SiO₂/largely crystalline HfO₂ with an oxide layer of In, at 3.6×10¹⁴ cations/cm²", "family": "thinner and thicker dipole layers between amorphous silica and largely crystalline hafnia", "design": {"dopant": "In", "codopant": null, "share": 50, "cations": 4}, "added_cations_1e14_per_cm2": {"In": 3.63}, "method": "Learned potentials made this structure. NEP89 quenched the two films, and PET-MAD relaxed them, and then, with every mass set to 25 u, melted the middle of the stack at 5000 K, held it at 3200 K for 4.5 ps, cooled it to 1400 K in 9 ps and then to 100 K, and relaxed it. r²SCAN in our DFT code at 500 eV (PAW, Γ point, dipole correction) then relaxed it for up to 12 steps, towards 0.12 eV/Å. Atoms tagged 0 stayed where the potentials put them, and those tagged 2 moved as one body. The undoped stacks' and crystalline oxides' values were calculated beforehand in our DFT code, with the same PAW files. A threshold shift is the vacuum step of a blank, which is the same stack with a layer of HfO₂, less this stack's. The blank's layer has as many cations as this one. What HSE06 adds to the blank is taken from a blank with eight. No cell was tested for whether bonds still join the silica to the hafnia.", "check_against_measurements": {"summary": "At these doses this method failed its check, on La, Al and Y. With 4 cations their shifts from the blank were 0.165 V off (root mean square), where predicting no shift gives 0.166, and with 12 they were 0.37 V off, against 0.29. From the stack with no layer, which wasn't the check's zero, they were 0.05 and 0.20 V off. At both doses the three came out in the measured order, and differences between them were 0.04 and 0.31 V off, against 0.26 and 0.47 for predicting none. The measured values were interpolated or scaled from other doses. The other elements, and the gap, thickness and energy, are unchecked.", "properties": {}}, "limits": "There is no silicon channel, gate metal or fixed charge, and the layer was put at the interface by hand. The potentials have no explicit long-range electrostatics. PET-MAD's energies favour large dipoles more than r²SCAN's do, so it probably exaggerates differences between layers. The slab's free faces can set its gap. The melt's height is fixed by an assumed volume for each oxide, which the added thickness mostly repeats.", "zero_of_the_shifts": "The blank only adds HfO₂ to HfO₂, which should shift nothing, yet its vacuum step lies 0.21 ± 0.05 V from that of the stack with no layer, for an unknown cause. So the zero of these shifts is unsure by about that much, and those from the blank were mostly more negative than the measured ones. This layer's mean shift is negative from the blank and positive from the stack with no layer, so the calculation doesn't show which way it moves a threshold.", "cells": 127, "threshold_shift_V": {"mean": -0.152, "standard_error": 0.062}, "added_thickness_angstrom": {"mean": 1.203, "standard_error": 0.023}, "slab_gap_r2SCAN_plus_HSE06_opening_eV": {"mean": 4.3, "standard_error": 0.034}, "energy_per_cation_from_crystalline_oxide_eV": {"mean": 0.361, "standard_error": 0.06}, "single_cells_shifts_V": [0.18, 0.4, 0.01, -0.54, -0.79, -0.33, -0.05, 0.46, 0.49, 0.5, 0.21, -0.32, -0.09, -1.05, -1.09, -1.3, -0.49, 0.39, 0.79, 0.4, 0.32, -0.86, -2.39, 1.09, -1.07, -0.31, -0.07, -0.66, -0.73, -0.35, -0.62, -0.29, 0.29, -0.33, -1.43, -1.01, -1.18, 0.32, -0.59, 0.05, -1.18, -0.14, -1.75, 0.32, 0.74, 0.89, -0.54, 0.4, -1.08, 0.22, -0.34, -1.31, -0.05, -0.45, 0.12, -0.63, -1.51, -0.32, -0.86, -0.56, -0.12, 0.05, 0.41, 0.49, 0.95, 0.37, -0.87, -0.46, 0.31, -0.07, 0.27, 0.19, 0.47, 0.64, -0.18, 0.67, -0.43, -0.08, -1.2, 0.82, -0.7, 1.02, 0.67, -0.72, 0.09, 0.59, 0.11, 0.06, -0.07, 1.3, 1.82, 0.8, -0.23, -0.9, -0.33, 0.37, -1.63, -0.48, -0.24, -0.54, -0.62, 0.12, 0.54, -0.3, -0.62, 0.43, -0.28, 0.3, -0.2, -0.89, -0.35, -1.14, -0.33, 0.38, 0.25, 0.44, -0.0, 0.67, 0.35, -0.15, -1.06, -0.5, 0.17, -1.15, -0.0, 1.25, 0.25], "report": "Means over 127 cells, each ± its standard error. Learned potentials melted, quenched and relaxed them, and r²SCAN relaxed their middles further.\nLeft out: 1 because an atom of the melt reached an outer face.\nThreshold shift from the blank: −0.15 ± 0.06 V. Single cells scatter by 0.70 V, with quartiles of −0.60, −0.09 and +0.36 V.\nThat is a dipole of −0.11 ± 0.05 D for each added cation, counted positive where the hafnia's side is positive.\nFrom the stack with no layer, the shift would be +0.06 ± 0.07 V. At this dose that zero came nearer the measurements, on the three elements that were compared. The two zeros give opposite signs here.\nFormal ionic charges on the same atoms, with no electronic screening, would give −0.99 ± 0.26 V from the blank.\nIn 4 of the cells, HSE06 at fixed atoms moves the shift by −0.03 ± 0.02 V. That isn't included.\nNo measured shift was compared for In.\nIn: effective coordination number 4.5, with In–O bonds of 2.11 Å. Of its oxygens, 45% also bind Si and 67% Hf. Its depths have a standard deviation of 1.8 Å.\nAgainst the stack with no layer, Si–O–Si bridges change by −1.4 ± 0.2 a cell, and oxygens on just one Si by +3.0 ± 0.4. Against the blank, whose HfO₂ itself opens about two bridges, they change by +0.1 ± 0.2 and −0.2 ± 0.4.\nThickness added to the stack with no layer: +1.20 ± 0.02 Å. The melt was held 1.25 Å taller, by an assumed 34.4 Å³ for each added cation with its oxygen, so this thickness mostly repeats an input.\nGap of the whole slab: 4.30 ± 0.03 eV, against 5.13 in the blank. It is r²SCAN's mean of 3.23 eV, plus the 1.07 eV that HSE06 adds in 4 of the cells.\nIn r²SCAN the highest filled state lies 95% on O, with 29% in the two unmelted outer layers. In r²SCAN the lowest empty state lies 54% on O, 34% on In, 9% on Hf, with 5% in the two unmelted outer layers. A state's shares are as our DFT code divides it among the atoms, and another division would give other shares.\nEnergy to take in a cation from In₂O₃ (space group 206, relaxed in r²SCAN in VASP): +0.36 ± 0.06 eV. It includes what the fast quench leaves in the glass.\nThe blank's layer has as many cations as this one. What HSE06 adds to the blank is taken from a blank with eight. No cell was tested for whether bonds still join the silica to the hafnia.\nr²SCAN's root mean square force on the melted atoms was 0.15 eV/Å before it relaxed them. The largest force left in a cell has a median of 0.10 eV/Å, and is at most 2.25.", "run_times": ["melt and quench of 2 cells with the learned potential PET-MAD, 64 runs (154 atoms): 1,990 to 5,156 s each on 4 vCPUs (AMD EPYC, Intel Xeon).", "r²SCAN relaxation in our DFT code, 127 runs (154 atoms): 94 to 569 s each on 16 vCPUs (AMD EPYC, Intel Xeon).", "HSE06 single point in our DFT code, 4 runs (154 atoms): 332 to 412 s each on 16 vCPUs (AMD EPYC)."]}